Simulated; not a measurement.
{"formula": "TaGa3", "space_group": "I4/mmm", "property": "plasma frequency and Fermi velocity", "method": {"name": "r²SCAN", "program": "The DFT code and BoltzTraP2 26.3.1", "known_error": "In our tests on 28 metals, its plasma frequencies missed the measured ones by 13% in the median and were mostly too high, most of all in the magnets Fe and FeSn, at 1.7 and 2.6 times the measured."}, "notes": ["BoltzTraP2 interpolated the bands from 1881 irreducible k-points. The sums over the Fermi surface are at 300 K, without spin–orbit coupling. The plasma frequency is Drude's, unscreened. All electrons are taken to have one mean free path λ, which isn't calculated. Correlations that make electrons heavier are left out."], "caution": "Some of these results are doubtful; see the notes after them.", "structure": {"cell": {"a": 3.789, "c": 8.668}, "sites": [["Ta", "2a", 0, 0, 0], ["Ga", "2b", 0, 0, 0.5], ["Ga", "4d", 0, 0.5, 0.25]], "relaxed_in": "r²SCAN", "starting_structure": "a calculated one from the Materials Project"}, "values": {"plasma_frequency_eV": 2.33, "rms_fermi_velocity_1e5_m_per_s": 4.47, "resistivity_times_mean_free_path_1e-16_ohm_m2": 45.6, "lowest_plasma_frequency_eV": 2.3, "highest_plasma_frequency_eV": 2.39, "resistivity_times_mean_free_path_along_best_axis_1e-16_ohm_m2": 39.6, "resistivity_times_mean_free_path_along_worst_axis_1e-16_ohm_m2": 49.3}, "ground_state": {"method": "r²SCAN", "program": "dft", "energy_above_hull_meV_per_atom": 5, "magnetic_order": "none"}, "notes_on_the_results": {"notes": ["The plasma frequency is 2.30 eV in the ab plane and 2.39 along c, with a root mean square of 2.33.", "The resistivity times λ is 49.3 × 10⁻¹⁶ Ω m² in the ab plane and 39.6 along c, with a harmonic mean of 45.6.", "These figures aren't quite converged: between the two densest k-meshes that were used, the lowest, the middle and the highest plasma frequency differ by 0.06, 0.06 and 0.13 eV, and their root mean square by 4%.", "A check of the slopes at some points suggests that the interpolation makes the plasma frequency about 4% too low."]}, "run_times": {"this_property": ["r²SCAN single point with band energies, 6 runs (4 atoms, 864 k-points): from 7 s (bands at 114 k-points) to 13 s (bands at 725 k-points) on 4 vCPUs (AMD EPYC), summing to 52 s.", "r²SCAN single point with band energies (4 atoms, 864 k-points, bands at 1,881 k-points): 13 s on 16 vCPUs (Intel Xeon).", "BoltzTraP2, band interpolation and Boltzmann transport, 4 runs (4 atoms): from 5 s (2 bands, 114 irreducible k-points) to 24 s (3 bands, 1,881 irreducible k-points) on 4 vCPUs (Intel Xeon), summing to 41 s.", "Together these used 9.7 vCPU-minutes."]}}